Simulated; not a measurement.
{"formula": "SnAs2O7", "space_group": "P2_1/c", "property": "relaxed structure and formation energy", "method": {"name": "r²SCAN", "program": "dft", "known_error": "On oxides and halides in our tests, it missed measured formation enthalpies by 0.07 eV per atom and volumes by 1% on average. Its competing phases and elements may have used any of our builds. Put on one zero, their energies agreed within 0.13 meV per atom in nine of ten, but about one magnetic run in fifty ended in another state."}, "notes": ["A learned potential took the relaxation's first steps, and DFT finished it. No distortion of lower symmetry was looked for, except any that an order of spins or orbitals brings, so the crystal may be unstable against one.", "The values with spin–orbit coupling rest on a further run, with no atom moved. All the others leave it out.", "The hull is built from a list of measured and predicted phases of these elements, in the same method. Most of those were relaxed by a learned potential and then loosely by DFT, which in a few left the potential's cell as it was.", "A label such as As1 counts that element's sites, in the structure's order.", "The gap in r²SCAN is typically 20 to 30% too narrow, by our tests."], "caution": "Some of these results are doubtful; see the notes after them.", "values": {"formation_energy_eV_per_atom": -1.457, "energy_above_hull_meV_per_atom": 0, "cohesive_energy_eV_per_atom": 4.35, "band_gap_eV": 3.59, "gap_is_direct": true, "least_direct_gap_eV": 3.59, "density_g_per_cm3": 4.51, "volume_Å3_per_atom": 14.02, "magnetic_order": "none", "formation_energy_with_spin_orbit_eV_per_atom": -1.453, "band_gap_with_spin_orbit_eV": 3.59, "least_direct_gap_with_spin_orbit_eV": 3.59, "dimensions_of_bonding": 3, "is_polar": false, "nearest_neighbours_Å": {"As–O": 1.66, "Sn–O": 2.03}, "neighbours": {"Sn": "6 O (3 at 2.03 and 3 at 2.06 Å) [SnO₆ octahedron, angles 86 to 94°]", "As1 and As2": "4 O at 1.66 to 1.75 Å [AsO₄ tetrahedron, angles 103 to 117°]", "O1, O2, O3, O4, O6 and O7": "1 As at 1.66 to 1.67 Å and 1 Sn at 2.03 to 2.06 Å (As–O–Sn 128 to 141°)", "O5": "2 As at 1.74 and 1.75 Å (124° apart)"}, "lowest_mixture_of_other_formulas": [{"formula": "As2O5", "space_group": "P2_12_12_1", "share_of_atoms": 0.7, "formation_energy_eV_per_atom": -1.209, "structure_is_from": "the Materials Project"}, {"formula": "SnO2", "space_group": "P4_2/mnm", "share_of_atoms": 0.3, "formation_energy_eV_per_atom": -1.869, "structure_is_from": "the Materials Project"}], "energy_above_that_mixture_meV_per_atom": -50}, "structure": {"cell": {"a": 5.163, "b": 13.093, "c": 9.683, "beta": 121.03}, "sites": [["Sn", "4e", 0.1447, 0.154, 0.3453], ["As", "4e", 0.262, 0.6868, 0.5647], ["As", "4e", 0.3745, 0.0159, 0.6918], ["O", "4e", 0.0497, 0.1801, 0.1166], ["O", "4e", 0.1415, 0.5303, 0.2484], ["O", "4e", 0.2009, 0.7468, 0.1926], ["O", "4e", 0.22, 0.1165, 0.5692], ["O", "4e", 0.3122, 0.5598, 0.6318], ["O", "4e", 0.4191, 0.2192, 0.9292], ["O", "4e", 0.4848, 0.5731, 0.1101]], "relaxed_in": "r²SCAN", "before_relaxation": {"source": "a guess, made by putting other elements into another crystal's structure, and relaxing or resizing it with learned potentials", "space_group": "P2_1/c", "cell": {"a": 5.192, "b": 13.161, "c": 9.736, "beta": 121.09}, "sites": [["Sn", "4e", 0.1374, 0.1526, 0.3436], ["As", "4e", 0.2686, 0.6898, 0.5641], ["As", "4e", 0.3776, 0.0171, 0.693], ["O", "4e", 0.0413, 0.1831, 0.1169], ["O", "4e", 0.1463, 0.529, 0.2501], ["O", "4e", 0.209, 0.7431, 0.1908], ["O", "4e", 0.2182, 0.1151, 0.5672], ["O", "4e", 0.3148, 0.5634, 0.6313], ["O", "4e", 0.4135, 0.2213, 0.9299], ["O", "4e", 0.4953, 0.5719, 0.1162]]}}, "notes_on_the_results": {"notes": ["Through its 6 O, Sn shares corners with 6 As. Through its 4 O, each As shares corners with 3 Sn and 1 As (As–O–As 124°).", "The formation energy is relative to grey Sn, black As (not its usual form) and O₂ molecules.", "Learned potentials relaxed some other structures of this formula and put them higher, and DFT didn't calculate them, so one may still be lower.", "The relaxed crystal is itself among the listed phases, one built by analogy with a form of TiAs₂O₇.", "No moments survive from a start with parallel spins.", "The band gap is direct, at Γ."]}, "run_times": {"relaxation_and_ground_state": ["The learned potential PET-MAD, first guess at the structure, which DFT may not use (40 atoms): 15 s on 4 vCPUs (AMD EPYC).", "r²SCAN single point, 2 runs (40 atoms): 17 s (24 k-points, spin-polarised) and 22 s (72 k-points) on 16 vCPUs (AMD EPYC).", "r²SCAN single point (40 atoms, 12 k-points): 16 s on 4 vCPUs (AMD EPYC).", "r²SCAN relaxation (40 atoms, 24 k-points, 6 steps): 19 s on 16 vCPUs (AMD EPYC).", "r²SCAN single point with band energies, 2 runs (40 atoms, 24 k-points): 11 s (bands at 5 k-points) and 24 s (bands at 55 k-points) on 16 vCPUs (AMD EPYC).", "r²SCAN+SOC single point with band energies (40 atoms, 12 k-points, bands at 12 k-points): 30 s on 16 vCPUs (AMD EPYC).", "Together these used 35 vCPU-minutes."]}}